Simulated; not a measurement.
{"formula": "Sc3Sb2Se", "space_group": "Immm", "property": "surface energy and work function", "of": {"face": "(0 1 1)", "termination": "half a plane of Se, with Sc at 0.83 Å beneath it as cut"}, "method": {"name": "r²SCAN on a slab", "program": "dft", "known_error": "In our r²SCAN tests, work functions were 0.2 eV too low on average and up to 0.7 (37 faces of 16 crystals), and five elements' mean surface energies within 21% of measurement; compounds' are untested."}, "notes": ["The surface stress is rough: in our test on one face of a metal, it went from 0.8 to 1.9 N/m with the mesh and the thickness.", "The cut leaves half of one plane on each side, and a face that ends in a whole plane can have very different values.", "The cut breaks 11.0 Sc–Se (2.81 to 2.89 Å) and 7.3 Sc–Sb (2.89 Å) bonds per nm², for the two new faces together.", "The slab is bare and stoichiometric. A learned potential (PET-OMat) chose its cut and starting positions, from which r²SCAN relaxed it. A reconstruction may have been missed, and no other thickness was tried.", "The values leave out spin–orbit coupling."], "values": {"surface_energy_J_per_m2": 0.85, "work_function_eV": 3.66, "tensile_surface_stress_averaged_over_directions_N_per_m": -0.4, "outer_atoms_move_out_from_slab_middle_A": {"Se": -0.09}}, "structure": {"cell": {"a": 4.049, "b": 5.772, "c": 12.207}, "sites": [["Sc", "2a", 0, 0, 0], ["Sc", "4i", 0, 0, 0.3406], ["Sb", "4j", 0.5, 0, 0.1691], ["Se", "2d", 0.5, 0, 0.5]], "relaxed_in": "r²SCAN", "starting_structure": "a calculated one from the Alexandria database", "slab": {"atoms": 36, "thickness_A": 15.7, "surface_cell": {"a": 7.05, "b": 8.1, "gamma": 106.7}}}, "ground_state": {"method": "r²SCAN", "program": "dft", "energy_above_hull_meV_per_atom": 20, "magnetic_order": "none"}, "run_times": {"this_property": ["The learned potential PET-OMat, first guess at the structure, which DFT may not use (6 atoms): 8 s on 4 vCPUs (Intel Xeon).", "The learned potential PET-OMat, screening and relaxations of candidate slabs, 3 runs (at most 112 atoms): from 32 s (1 face) to 3.0 min (14 faces) on 16 vCPUs (AMD EPYC), summing to 4.8 min.", "r²SCAN relaxation in a fixed cell, 3 runs (cell with vacuum): from 26 s (30 atoms, 27 k-points, 5 steps) to 83 s (36 atoms, 30 k-points, 5 steps) on 16 vCPUs (AMD EPYC), summing to 2.7 min.", "r²SCAN single point, 2 runs: 67 s (30 atoms, 70 k-points, cell with vacuum) and 82 s (6 atoms, 1,610 k-points) on 4 vCPUs.", "r²SCAN single point, 4 runs: from 46 s (12 atoms, 728 k-points) to 75 s (36 atoms, 56 k-points, cell with vacuum) on 16 vCPUs (AMD EPYC), summing to 3.9 min.", "Together these used 3.2 vCPU-hours.", "These runs were for 3 cuts of its faces together."]}}